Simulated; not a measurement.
{"series": "The ions of ReOₙ(OMe), in the gas", "what_changes": "the number of O ligands, n", "about": "These values are gathered from the members' own records, and the series may have further members that aren't given here. A pair of members is compared in the methods that have both. The methods disagree on it if two put it in opposite orders, each by more than any stated margin, and it's otherwise too close to tell if one is within that margin. Signs are counted likewise. A percentage is null where the mean size is within the margin. Agreement between methods doesn't show that they're right.", "quantities": [{"quantity": "the vertical ionisation energy, in eV", "methods_and_checks": ["Single points in PySCF, in a triple-zeta basis with diffuse functions (quadruple zeta for CCSD(T)), on ωB97X-D3(BJ) structures, with a shared spin–orbit shift and, unless the value is vertical, zero-point energy. A member may never have been made. The check that follows covers only the members that are marked as within it. On 24 measured vertical ionisation energies of transition metals' compounds (d⁰ and d¹⁰ halides and oxides, metallocenes and two carbonyls), ωB97M-V is off by a mean of 0.22 eV (2.3%), which passes the limit of 5% that was set beforehand, as do its trends."], "members": [{"member": "Re(OMe)", "ωB97M-V": 7.51, "PBE0-D3(BJ)": 7.1, "r²SCAN-D4": 6.99, "B2GP-PLYP-D3(BJ)": 7.33, "CCSD(T)": 7.33}, {"member": "ReO(OMe)", "ωB97M-V": 8.31, "PBE0-D3(BJ)": 8.0, "r²SCAN-D4": 7.9, "B2GP-PLYP-D3(BJ)": 8.1, "CCSD(T)": 8.06}, {"member": "ReO2(OMe)", "note": "In the reference determinant of B2GP-PLYP-D3(BJ), ReO2(OMe)⁺ at the neutral's structure is a mixture of spins (⟨S²⟩ is 0.93, against 0.75 for a pure doublet), which makes B2GP-PLYP-D3(BJ) less sure.", "ωB97M-V": 9.37, "PBE0-D3(BJ)": 9.15, "r²SCAN-D4": 8.97, "B2GP-PLYP-D3(BJ)": 9.33, "CCSD(T)": 9.18}, {"member": "ReO3(OMe)", "note": "In the reference determinant of B2GP-PLYP-D3(BJ), ReO3(OMe)⁺ at the neutral's structure is a mixture of spins (⟨S²⟩ is 0.97, against 0.75 for a pure doublet), which makes B2GP-PLYP-D3(BJ) less sure.", "ωB97M-V": 11.74, "PBE0-D3(BJ)": 11.53, "r²SCAN-D4": 11.28, "B2GP-PLYP-D3(BJ)": 12.09, "CCSD(T)": 11.76}], "agreement": {"margin": 0.05, "all methods": {"on_each_member's_sign": {"agree": 4, "disagree": 0}, "on_each_pair's_order": {"agree": 6, "disagree": 0}}, "PBE0-D3(BJ) against ωB97M-V": {"on_each_member's_sign": {"agree": 4, "disagree": 0}, "on_each_pair's_order": {"agree": 6, "disagree": 0}, "mean_difference": -0.288, "mean_absolute_difference_as_percent_of_the_mean_size": 3.1, "mean_absolute_difference_in_changes_between_members_as_percent_of_their_mean_size": 5.0}, "r²SCAN-D4 against ωB97M-V": {"on_each_member's_sign": {"agree": 4, "disagree": 0}, "on_each_pair's_order": {"agree": 6, "disagree": 0}, "mean_difference": -0.447, "mean_absolute_difference_as_percent_of_the_mean_size": 4.8, "mean_absolute_difference_in_changes_between_members_as_percent_of_their_mean_size": 3.0}, "B2GP-PLYP-D3(BJ) against ωB97M-V": {"on_each_member's_sign": {"agree": 4, "disagree": 0}, "on_each_pair's_order": {"agree": 6, "disagree": 0}, "mean_difference": -0.02, "mean_absolute_difference_as_percent_of_the_mean_size": 2.1, "mean_absolute_difference_in_changes_between_members_as_percent_of_their_mean_size": 13.2}, "CCSD(T) against ωB97M-V": {"on_each_member's_sign": {"agree": 4, "disagree": 0}, "on_each_pair's_order": {"agree": 6, "disagree": 0}, "mean_difference": -0.15, "mean_absolute_difference_as_percent_of_the_mean_size": 1.7, "mean_absolute_difference_in_changes_between_members_as_percent_of_their_mean_size": 6.0}}}, {"quantity": "the adiabatic ionisation energy, in eV", "methods_and_checks": ["Single points in PySCF, in a triple-zeta basis with diffuse functions (quadruple zeta for CCSD(T)), on ωB97X-D3(BJ) structures, with a shared spin–orbit shift and, unless the value is vertical, zero-point energy. A member may never have been made. Each ion has the lowest form that any start reached. Other isomers weren't searched for, and may lie lower. The check that follows covers only the members that are marked as within it. On 23 measured adiabatic ionisation energies of transition metals' compounds (small oxides, carbonyls, Cp compounds and three monofluorides), ωB97M-V is off by a mean of 0.22 eV (2.9%), which passes the limit of 5% that was set beforehand, as do its trends."], "members": [{"member": "Re(OMe)", "ωB97M-V": 7.44, "PBE0-D3(BJ)": 7.05, "r²SCAN-D4": 6.94, "B2GP-PLYP-D3(BJ)": 7.26, "CCSD(T)": 7.29}, {"member": "ReO(OMe)", "ωB97M-V": 8.21, "PBE0-D3(BJ)": 7.93, "r²SCAN-D4": 7.84, "B2GP-PLYP-D3(BJ)": 8.0, "CCSD(T)": 8.02}, {"member": "ReO2(OMe)", "ωB97M-V": 9.16, "PBE0-D3(BJ)": 8.94, "r²SCAN-D4": 8.77, "B2GP-PLYP-D3(BJ)": 8.89, "CCSD(T)": 9.03}, {"member": "ReO3(OMe)", "ωB97M-V": 11.2, "PBE0-D3(BJ)": 11.08, "r²SCAN-D4": 11.01, "B2GP-PLYP-D3(BJ)": 11.4, "CCSD(T)": 11.27}], "agreement": {"margin": 0.05, "all methods": {"on_each_member's_sign": {"agree": 4, "disagree": 0}, "on_each_pair's_order": {"agree": 6, "disagree": 0}}, "PBE0-D3(BJ) against ωB97M-V": {"on_each_member's_sign": {"agree": 4, "disagree": 0}, "on_each_pair's_order": {"agree": 6, "disagree": 0}, "mean_difference": -0.253, "mean_absolute_difference_as_percent_of_the_mean_size": 2.8, "mean_absolute_difference_in_changes_between_members_as_percent_of_their_mean_size": 7.1}, "r²SCAN-D4 against ωB97M-V": {"on_each_member's_sign": {"agree": 4, "disagree": 0}, "on_each_pair's_order": {"agree": 6, "disagree": 0}, "mean_difference": -0.363, "mean_absolute_difference_as_percent_of_the_mean_size": 4.0, "mean_absolute_difference_in_changes_between_members_as_percent_of_their_mean_size": 7.8}, "B2GP-PLYP-D3(BJ) against ωB97M-V": {"on_each_member's_sign": {"agree": 4, "disagree": 0}, "on_each_pair's_order": {"agree": 6, "disagree": 0}, "mean_difference": -0.115, "mean_absolute_difference_as_percent_of_the_mean_size": 2.4, "mean_absolute_difference_in_changes_between_members_as_percent_of_their_mean_size": 11.8}, "CCSD(T) against ωB97M-V": {"on_each_member's_sign": {"agree": 4, "disagree": 0}, "on_each_pair's_order": {"agree": 6, "disagree": 0}, "mean_difference": -0.1, "mean_absolute_difference_as_percent_of_the_mean_size": 1.5, "mean_absolute_difference_in_changes_between_members_as_percent_of_their_mean_size": 6.5}}}, {"quantity": "the adiabatic electron affinity, in eV", "methods_and_checks": ["Single points in PySCF, in a triple-zeta basis with diffuse functions (quadruple zeta for CCSD(T)), on ωB97X-D3(BJ) structures, with a shared spin–orbit shift and, unless the value is vertical, zero-point energy. A member may never have been made. Each ion has the lowest form that any start reached. Other isomers weren't searched for, and may lie lower. The check that follows covers only the members that are marked as within it. On 36 measured adiabatic electron affinities of transition metals' compounds (mostly oxides and carbonyls, with only two halides), ωB97M-V is off by a mean of 0.20 eV (9.8%), which passes the limit of 12% that was set beforehand, as do its trends."], "members": [{"member": "Re(OMe)", "ωB97M-V": 0.91, "PBE0-D3(BJ)": 0.91, "r²SCAN-D4": 0.92, "B2GP-PLYP-D3(BJ)": 0.84, "CCSD(T)": 1.04}, {"member": "ReO(OMe)", "ωB97M-V": 1.62, "PBE0-D3(BJ)": 1.57, "r²SCAN-D4": 1.54, "B2GP-PLYP-D3(BJ)": 1.64, "CCSD(T)": 1.72}, {"member": "ReO2(OMe)", "ωB97M-V": 1.71, "PBE0-D3(BJ)": 1.64, "r²SCAN-D4": 1.57, "B2GP-PLYP-D3(BJ)": 1.48, "CCSD(T)": 1.61}, {"member": "ReO3(OMe)", "ωB97M-V": 1.56, "PBE0-D3(BJ)": 1.41, "r²SCAN-D4": 1.26, "B2GP-PLYP-D3(BJ)": 1.17, "CCSD(T)": 1.37}], "agreement": {"margin": 0.05, "all methods": {"on_each_member's_sign": {"agree": 4, "disagree": 0}, "on_each_pair's_order": {"agree": 5, "disagree": 1}}, "PBE0-D3(BJ) against ωB97M-V": {"on_each_member's_sign": {"agree": 4, "disagree": 0}, "on_each_pair's_order": {"agree": 6, "disagree": 0}, "mean_difference": -0.0675, "mean_absolute_difference_as_percent_of_the_mean_size": 4.7, "mean_absolute_difference_in_changes_between_members_as_percent_of_their_mean_size": 19.1}, "r²SCAN-D4 against ωB97M-V": {"on_each_member's_sign": {"agree": 4, "disagree": 0}, "on_each_pair's_order": {"agree": 5, "disagree": 0, "too_close_to_tell": 1}, "mean_difference": -0.128, "mean_absolute_difference_as_percent_of_the_mean_size": 9.1, "mean_absolute_difference_in_changes_between_members_as_percent_of_their_mean_size": 40.2}, "B2GP-PLYP-D3(BJ) against ωB97M-V": {"on_each_member's_sign": {"agree": 4, "disagree": 0}, "on_each_pair's_order": {"agree": 5, "disagree": 1}, "mean_difference": -0.168, "mean_absolute_difference_as_percent_of_the_mean_size": 12.2, "mean_absolute_difference_in_changes_between_members_as_percent_of_their_mean_size": 56.5}, "CCSD(T) against ωB97M-V": {"on_each_member's_sign": {"agree": 4, "disagree": 0}, "on_each_pair's_order": {"agree": 5, "disagree": 1}, "mean_difference": -0.015, "mean_absolute_difference_as_percent_of_the_mean_size": 9.0, "mean_absolute_difference_in_changes_between_members_as_percent_of_their_mean_size": 47.2}}}, {"quantity": "the peak of the total cross section for ionisation by electrons, in Å²", "methods_and_checks": ["The binary-encounter-Bethe (BEB) model, on PySCF's Hartree–Fock orbitals with its threshold moved to DFT's ionisation energy, or on G₀W₀'s levels from ωB97X-D3(BJ). Both have core potentials beyond Ne. On 1 measured peak cross section of a transition metal's compound, BEB on Hartree–Fock's levels is off by 0.30 Å² (2.0%), but that is too few to judge."], "members": [{"member": "Re(OMe)", "BEB on Hartree–Fock's levels": 9.71, "BEB on G₀W₀'s levels": 12.0}, {"member": "ReO(OMe)", "BEB on Hartree–Fock's levels": 10.3, "BEB on G₀W₀'s levels": 12.0}, {"member": "ReO2(OMe)", "BEB on Hartree–Fock's levels": 10.6, "BEB on G₀W₀'s levels": 12.5}, {"member": "ReO3(OMe)", "BEB on Hartree–Fock's levels": 11.0, "BEB on G₀W₀'s levels": 13.2}], "agreement": {"BEB on G₀W₀'s levels against BEB on Hartree–Fock's levels": {"on_each_member's_sign": {"agree": 4, "disagree": 0}, "on_each_pair's_order": {"agree": 5, "disagree": 0, "too_close_to_tell": 1}, "mean_difference": 2.02, "mean_absolute_difference_as_percent_of_the_mean_size": 19.4, "mean_absolute_difference_in_changes_between_members_as_percent_of_their_mean_size": 49.6}}}, {"quantity": "the mean static electronic polarisability, in Å³", "methods_and_checks": ["ωB97M-V without its VV10 term, in PySCF, with all electrons in x2c-TZVPPall and diffuse functions. The polarisability is the electronic part alone, from the dipole in small static fields. The check that follows covers only the members that are marked as within it. On 16 measured polarisabilities (of hydrides, halides, three metallocenes and OsO4), ωB97M-V is off by a mean of 0.31 Å³ (3.6%), which passes the limit of 6% that was set beforehand, as do its trends."], "members": [{"member": "Re(OMe)", "ωB97M-V": 11.7}, {"member": "ReO(OMe)", "ωB97M-V": 10.2}, {"member": "ReO2(OMe)", "ωB97M-V": 9.3}, {"member": "ReO3(OMe)", "ωB97M-V": 9.34}]}]}